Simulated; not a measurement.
{"formula": "BaIn2Te2S2", "space_group": "Cccm", "property": "band gap under pressure", "method": {"name": "r²SCAN+rVV10, from cells of slightly less and more volume with the shape and atoms relaxed, at 0 K", "program": "dft", "known_error": "In our tests of r²SCAN on nine mostly stiff crystals without moments, the gap's dE/d ln V was on average 1.0 eV from the measured one and its dE/dP 7 meV per GPa, though a soft crystal's error per GPa can be many times that."}, "notes": ["The slopes leave out spin–orbit coupling, which can change them.", "The remaining notes are on the crystal's structure and ground state.", "The gap in r²SCAN+rVV10 is typically 20 to 30% too narrow, by our tests."], "caution": "Some of these results are doubtful; see the notes after them.", "structure": {"cell": {"a": 6.949, "b": 11.673, "c": 11.505}, "sites": [["Ba", "4a", 0, 0, 0.25], ["In", "8l", 0.015, 0.2716, 0], ["Te", "8k", 0.25, 0.25, 0.3182], ["S", "8l", 0.216, 0.0892, 0]], "relaxed_in": "r²SCAN+rVV10", "starting_structure": "a calculated one, made by putting other elements into a structure from the Materials Project or the Crystallography Open Database and relaxing it with the learned potential PET-OMat"}, "values": {"gap_slope_with_pressure_meV_per_GPa": -28.1, "gap_slope_with_log_volume_eV": 0.78, "least_direct_gap_slope_with_log_volume_eV": -0.77, "hydrostatic_bulk_modulus_GPa": 27.7}, "ground_state": {"method": "r²SCAN+rVV10", "program": "dft", "energy_above_hull_meV_per_atom": 46, "band_gap_eV": 2.01, "band_gap_with_spin_orbit_eV": 1.93, "magnetic_order": "none"}, "notes_on_the_results": {"notes": ["With 2% less and more volume (steps of 0.02 in ln V), and the shape and atoms relaxed, the pressure changes by +0.58 and −0.53 GPa, which is a bulk modulus of 27.7 GPa. Each 1% of volume changes a by 0.17%, b by 0.43% and c by 0.40%.", "The r²SCAN+rVV10 gap changes by −16 meV when squeezed and by +15 meV when stretched, so dE/d ln V is 0.78 eV and dE/dP is −28.1 meV per GPa.", "The least direct gap changes by +16 meV when squeezed and by −14 meV when stretched, so its dE/d ln V is −0.77 eV and its dE/dP is 27.8 meV per GPa.", "A slope of under 1 eV in the volume is within the method's error, so even its sign is unsure."]}, "run_times": {"this_property": ["r²SCAN+rVV10 relaxation in a fixed cell, 6 runs (14 atoms, 96 k-points): from 35 s (5 steps) to 1.9 min (3 steps) on 16 vCPUs, summing to 6.5 min.", "r²SCAN+rVV10 single point with band energies, 3 runs (14 atoms, 24 k-points, bands at 24 k-points): 10 to 21 s each on 16 vCPUs, summing to 44 s.", "Together these used 1.9 vCPU-hours."]}}